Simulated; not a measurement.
{"formula": "Hf5CrSb2", "space_group": "I4/mcm", "property": "orbital make-up of the electronic states", "method": {"name": "r²SCAN, with Löwdin's projections of the states", "program": "our DFT code", "known_error": "In our tests on 61 crystals, our DFT code and VASP agreed within 0.05 eV on a centre and 1 point on a share nine times in ten, but another choice of orbitals often changes a share by 10 to 60% of itself, and typically moves a centre by 0.1 eV, or by 0.3 for an early metal's d and 0.7 for a metal's p."}, "notes": ["Our DFT code projects the states on free atoms' orbitals, made orthogonal by Löwdin's method, and our own script averages over energy, so counts and shares are approximate.", "A shell's centre is the mean energy of the middle 80% of its filled states, over all its element's atoms, and its marks are the means around their 10% and 90% points. Its count includes its share of the bonds, so a formally empty shell has one too.", "Energies are from the Fermi level, and states are counted down to −17 eV. A shell may have gaps between its marks, so its centre is a mean and needn't be a level. Weight in a distant band can pull a mark far out, and the centre too.", "Densities of states are of both spins, and are converged to about 5%, except beside narrow peaks and in dips. Those at the Fermi level are averaged over about 0.1 eV, so beside a steep edge they take in its tail.", "The rest of the states lies in shells that aren't named, such as most elements' outer s, or in no orbital, as between the atoms. Most metals' empty p shells aren't projected on, so their neighbours' counts and shares take in part of that weight.", "These states are calculated without spin–orbit coupling, which would split Hf 5d and Sb 5p.", "The remaining notes are on the crystal's structure and ground state.", "r²SCAN puts the magnetic metals Cr, Fe and Co too low in energy beside many of their compounds, so one that has been made can seem unstable, most of all where that element is among its competing phases.", "r²SCAN can give a metal moments that are too large, or that the real one lacks, and can choose the wrong order."], "caution": "The crystal's structure or ground state is in some doubt; see the notes after the results.", "structure": {"cell": {"a": 10.969, "c": 5.541}, "sites": [["Hf", "4b", 0, 0.5, 0.25], ["Hf", "16k", 0.0742, 0.2075, 0], ["Cr", "4a", 0, 0, 0.25], ["Sb", "8h", 0.1628, 0.6628, 0]], "relaxed_in": "r²SCAN", "starting_structure": "a calculated one, made by putting other elements into a structure from the Materials Project or the Crystallography Open Database and relaxing it with the learned potential PET-OMat"}, "values": {"filled_shells": {"Hf 5d": {"electrons_per_atom": 3.1, "centre_eV": -1.92, "lower_mark_eV": -5.5, "upper_mark_eV": -0.3}, "Cr 3d": {"electrons_per_atom": 5.0, "centre_eV": -1.94, "lower_mark_eV": -2.9, "upper_mark_eV": -0.7}, "Sb 5s": {"electrons_per_atom": 1.4, "centre_eV": -10.56, "lower_mark_eV": -11.3, "upper_mark_eV": -7.7}, "Sb 5p": {"electrons_per_atom": 3.6, "centre_eV": -3.95, "lower_mark_eV": -5.8, "upper_mark_eV": -1.8}}, "states_at_the_fermi_level_per_eV_per_atom": 0.6, "mean_states_per_eV_per_atom_in_ranges_from_the_fermi_level": {"−1.5 to 0 eV": 0.91, "−0.3 to 0 eV": 0.76, "0 to 0.3 eV": 0.59, "0 to 1.5 eV": 0.73}, "shares_at_the_fermi_level_percent": {"Hf 5d": 70, "Cr 3d": 14, "Sb 5p": 3, "the rest": 12}, "states_at_the_fermi_level_per_eV_per_atom_of_its_element": {"Hf 5d": 0.67, "Cr 3d": 0.66, "Sb 5s": 0.01, "Sb 5p": 0.079}}, "ground_state": {"method": "r²SCAN", "program": "our DFT code", "energy_above_hull_meV_per_atom": 16, "magnetic_order": "antiferromagnetic"}, "notes_on_the_results": {"notes": ["Within 1.5 eV of the Fermi level the density of states, per eV and atom and averaged over about 0.1 eV, is highest (1.19) at −1.15 eV. It stays above half of that from −2.63 to +0.03 eV, which reaches beyond those 1.5 eV. Within 1.5 eV of the Fermi level it is lowest (0.56) at +0.10 eV.", "The remaining notes are on the crystal's structure and ground state.", "Against the structure on which the magnetic orders were first compared, the lowest one's relaxation strains the crystal by up to 1.1% and shifts atoms by up to 0.06 Å."]}, "run_times": {"this_property": ["Our DFT code, r²SCAN single point with density of states (32 atoms, 112 k-points, 432-point k-mesh for the density of states, spin-polarised): 26 min on 16 vCPUs (Intel Xeon)."]}}